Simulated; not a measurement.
{"formula": "Ti4AuGeN2", "space_group": "P-6m2", "property": "electric field gradients and quadrupole couplings", "method": {"name": "r²SCAN", "program": "dft", "known_error": "These runs use's own PAW data, which differ from the ground state's."}, "notes": ["The gradients are for atoms at rest. Vzz is the tensor's principal value of largest size. A coupling is the size of eQVzz/h, for the isotope's tabulated quadrupole moment Q (Stone, IAEA, INDC(NDS)-0833, 2021). A site's number counts its element's sites in the structure's order.", "Spin–orbit coupling is left out, which can move the gradients at and beside Au. In our tests it moved some heavy elements' by next to nothing, and Bi's in Bi₂Se₃ by over half."], "caution": "Some of these results are doubtful; see the notes after them.", "values": {"sites": {"Ti1": {"Vzz_1e21_V_per_m2": 0.3, "asymmetry": 0.0, "isotope": "49Ti", "quadrupole_coupling_size_MHz": 1.82, "highest_NQR_line_MHz": 0.39}, "Ti2": {"Vzz_1e21_V_per_m2": 1.64, "asymmetry": 0.0, "isotope": "49Ti", "quadrupole_coupling_size_MHz": 9.8, "highest_NQR_line_MHz": 2.1}, "Au": {"Vzz_1e21_V_per_m2": -32.4, "asymmetry": 0.0, "Vzz_axis": "along c", "isotope": "197Au", "quadrupole_coupling_size_MHz": 428, "highest_NQR_line_MHz": 214}, "Ge": {"Vzz_1e21_V_per_m2": -20.3, "asymmetry": 0.0, "isotope": "73Ge", "quadrupole_coupling_size_MHz": 96.4, "highest_NQR_line_MHz": 16.1}, "N": {"Vzz_1e21_V_per_m2": -0.14, "asymmetry": 0.0, "isotope": "14N", "quadrupole_coupling_size_MHz": 0.069, "highest_NQR_line_MHz": 0.052}}}, "structure": {"cell": {"a": 3.028, "c": 13.129}, "sites": [["Ti", "2g", 0, 0, 0.3435], ["Ti", "2h", "1/3", "2/3", 0.17], ["Au", "1a", 0, 0, 0], ["Ge", "1d", "1/3", "2/3", 0.5], ["N", "2i", "2/3", "1/3", 0.2545]], "relaxed_in": "r²SCAN", "starting_structure": "a calculated one from the Open Quantum Materials Database"}, "ground_state": {"method": "r²SCAN", "program": "dft", "energy_above_hull_meV_per_atom": 53, "magnetic_order": "none"}, "notes_on_the_results": {"notes": ["By Löwdin's projections in the DFT code, Au's d orbitals hold 9.59 electrons, and dxy + dx²−y² − (dxz + dyz)/2 − dz² is +0.08, with z along the axis of Vzz. These counts move charge from anions to cations, so they compare only between sites with like neighbours, and to about 0.03 electron. A positive imbalance makes Vzz more positive, but uneven p orbitals, which aren't counted, often outweigh it.", "The gradient at Au is less sure than the known error says. Those of linear gold(I) were 11 to 38% too small, and those of square-planar gold(III) up to 1.9 mm/s off, most of all where the measured one is near zero.", "At Ti1, Ti2, Ge and N, a coarser mesh of k-points may change the gradient by up to a quarter, or by 0.04 × 10²¹ V/m² where it is small."]}, "run_times": {"this_property": ["r²SCAN single point with electric field gradients (8 atoms, 5,103 k-points): 3.1 min on 4 vCPUs (Intel Xeon).", "r²SCAN single point with electric field gradients on a coarser k-mesh as a check (8 atoms, 2,205 k-points): 34 s on 4 vCPUs (Intel Xeon).", "r²SCAN single point (8 atoms, 1,024 k-points): 21 s on 4 vCPUs (AMD EPYC).", "Together these used 16 vCPU-minutes."]}}